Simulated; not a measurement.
{"material": "amorphous SiO₂/largely crystalline HfO₂ with an oxide layer of 75% Ti and 25% Be", "family": "dipole layers between amorphous silica and largely crystalline hafnia", "design": {"dopant": "Ti", "codopant": "Be", "share": 25}, "added_cations_1e14_per_cm2": {"Be": 1.81, "Ti": 5.44}, "method": "Learned potentials made this structure. NEP89 quenched the two films, and PET-MAD relaxed them, and then, with every mass set to 25 u, melted the middle of the stack at 5000 K, held it at 3200 K for 4.5 ps, cooled it to 1400 K in 9 ps and then to 100 K, and relaxed it. r²SCAN at 500 eV (PAW, Γ point, dipole correction) then relaxed it for up to 12 steps, towards 0.12 eV/Å. Atoms tagged 0 stayed where the potentials put them, and those tagged 2 moved as one body. The undoped stacks' and crystalline oxides' values were calculated beforehand in the DFT code, with the same PAW files. A threshold shift is the vacuum step of a blank, which is the same stack with a layer of HfO₂, less this stack's.", "check_against_measurements": "This method missed its check: for six elements, differences between mean shifts were 0.32 V off, where 0.25 was allowed and predicting no change gives 0.44. That supports a large change's direction, and not its size. The other quantities are unchecked. No measured shift was compared for Be. Measured with Ti alone, in other stacks: about +0.25 V for 1 nm of its oxide (Maeng et al., Applied Physics Letters 96, 082905, 2010).", "limits": "There is no silicon channel, gate metal or fixed charge, and the layer was put at the interface by hand. The potentials have no explicit long-range electrostatics. PET-MAD's energies favour large dipoles more than r²SCAN's do, so it probably exaggerates differences between layers. The slab's free faces can set its gap. The melt's height is fixed by an assumed volume for each oxide, which the added thickness mostly repeats.", "note": "This is one small glass. Its step scatters from glass to glass by 0.6 to 1.2 V, depending on the layer, so only the mean of many is a prediction. A state's shares are as the DFT code divides it among the atoms, and another division would give other shares.", "zero_of_the_shifts": "The blank only adds HfO₂ to HfO₂, which should shift nothing, yet its vacuum step lies 0.26 ± 0.05 V from that of the stack with no layer, for an unknown cause. So the zero of these shifts is unsure by about that much, and those from the blank were mostly more negative than the measured ones. This layer's mean shift is negative from the blank and positive from the stack with no layer, so the calculation doesn't show which way it moves a threshold.", "threshold_shift_of_all_cells_V": {"mean": -0.066, "standard_error": 0.066, "cells": 126, "mean_from_the_stack_with_no_layer": 0.199}, "r2SCAN": {"vacuum_step_hafnia_less_silica_eV": -1.98, "slab_gap_eV": 3.837, "highest_filled_state_shares": {"O": 0.93, "Si": 0.0, "Hf": 0.05, "Be": 0.0, "Ti": 0.02}, "lowest_empty_state_shares": {"O": 0.21, "Si": 0.02, "Hf": 0.01, "Be": 0.0, "Ti": 0.76}, "threshold_shift_V": 0.305, "largest_force_left_eV_per_angstrom": 0.117, "dopants": {"Be": {"effective_coordination_number": 3.4, "oxygen_bond_angstrom": 1.584, "share_of_its_oxygens_on_Si": 0.67, "share_of_its_oxygens_on_Hf": 0.17}, "Ti": {"effective_coordination_number": 4.03, "oxygen_bond_angstrom": 1.839, "share_of_its_oxygens_on_Si": 0.38, "share_of_its_oxygens_on_Hf": 0.58}}, "Si_O_Si_bridges": 40, "oxygens_on_one_Si": 16, "O_O_bonds": 0}, "structure_from_the_learned_potentials": {"cell_angstrom": [10.5, 10.5, 29.0], "elements": "O O O Si O O O Si Si Si O O O O Si O O O O O O O O O O Si Si O O O Si Si O Si O O Si O O O Si Si Si O Si O O Si O O O O O O O O Si O Si O O Si Si O Si O Si Si O Si O O O Hf O O Hf O O Hf O O O Hf O O Hf Hf Hf O O Hf Hf O O O Hf Hf O O O O O O O Hf O Hf Hf Hf O O O O O O O Hf O O Hf O O Hf O Hf O O O Hf Hf O Hf O O O O O O O O Hf Hf O O Be O Ti Ti O O O O O Ti O Ti O O O O O Be Ti O Ti", "tags": "1001110110101101100000101001101011100010000010100111001000101100001101112212211111121222211122112122221221111212122211112211211111112121122221211111111111111111111111", "positions_angstrom": [[7.599, 0.428, 11.958], [8.244, 7.063, 5.336], [1.873, 1.411, 7.155], [2.224, 4.595, 10.87], [9.609, 0.807, 13.445], [2.354, 6.09, 10.252], [1.326, 9.439, 7.424], [7.359, 6.412, 11.007], [10.274, 2.92, 9.715], [7.905, 9.722, 8.632], [5.289, 0.468, 11.2], [9.821, 8.393, 6.614], [5.879, 7.005, 11.27], [1.8, 4.953, 12.363], [4.308, 3.884, 6.545], [2.814, 8.906, 12.094], [5.94, 2.974, 10.2], [9.495, 9.501, 8.961], [7.973, 9.884, 5.421], [5.726, 4.216, 5.821], [7.394, 2.097, 5.688], [3.8, 10.243, 7.65], [4.972, 2.053, 15.921], [7.485, 3.846, 7.738], [7.426, 5.925, 9.475], [7.238, 3.66, 6.125], [0.405, 1.994, 6.905], [1.21, 3.56, 10.105], [8.662, 7.361, 11.347], [1.698, 5.361, 7.891], [3.1, 9.054, 13.68], [2.68, 9.256, 8.272], [3.672, 3.92, 10.717], [1.708, 9.813, 11.351], [9.782, 1.853, 10.833], [7.784, 0.582, 7.751], [1.443, 4.853, 6.361], [3.001, 4.612, 5.85], [4.687, 5.284, 13.205], [8.394, 4.509, 5.346], [8.338, 4.94, 8.596], [3.43, 1.327, 7.545], [1.965, 6.646, 8.83], [0.536, 7.417, 8.888], [6.456, 9.867, 11.408], [4.382, 4.26, 8.148], [9.275, 4.186, 9.665], [0.031, 8.687, 8.017], [7.431, 8.528, 7.593], [2.191, 9.776, 9.788], [1.714, 9.145, 14.493], [6.223, 8.931, 12.719], [0.649, 3.451, 6.268], [0.347, 5.81, 5.558], [6.996, 9.444, 9.938], [4.195, 2.248, 6.458], [9.213, 5.822, 5.873], [9.158, 5.789, 7.5], [7.894, 4.317, 13.32], [9.852, 1.128, 6.024], [1.142, 4.525, 15.185], [1.774, 1.952, 13.293], [8.248, 0.815, 6.197], [3.086, 7.684, 8.212], [8.273, 8.459, 6.178], [10.147, 2.132, 8.3], [9.753, 8.076, 12.364], [4.504, 3.286, 9.489], [3.798, 1.894, 9.017], [9.614, 2.036, 12.442], [0.226, 9.138, 11.587], [7.39, 5.194, 12.081], [9.183, 0.971, 21.388], [5.259, 9.808, 22.089], [0.421, 4.209, 17.954], [3.986, 2.665, 23.286], [5.458, 6.128, 21.776], [9.49, 7.741, 20.96], [5.976, 2.594, 19.478], [7.745, 3.981, 19.453], [6.866, 4.308, 14.563], [7.244, 0.248, 14.65], [5.652, 2.222, 13.29], [2.879, 7.691, 23.033], [0.126, 7.004, 13.193], [1.091, 4.341, 21.593], [5.352, 2.595, 21.746], [7.813, 0.928, 22.924], [0.421, 6.337, 21.576], [9.902, 7.767, 18.206], [4.019, 0.364, 18.566], [2.113, 0.647, 18.897], [2.639, 4.344, 22.896], [3.44, 9.646, 23.481], [9.006, 3.838, 21.133], [7.11, 6.826, 20.706], [0.02, 2.539, 21.853], [7.501, 0.712, 19.45], [6.058, 8.077, 22.578], [6.907, 5.916, 23.273], [3.845, 4.248, 21.25], [6.373, 4.314, 21.369], [0.447, 2.893, 12.893], [8.773, 9.449, 22.886], [1.184, 8.286, 22.123], [5.099, 3.194, 17.605], [8.814, 9.728, 19.652], [1.842, 4.162, 19.417], [4.709, 3.684, 14.333], [8.034, 7.55, 22.448], [3.675, 7.843, 18.48], [9.182, 2.598, 23.406], [6.695, 7.488, 17.611], [1.508, 2.674, 23.458], [1.609, 6.1, 23.337], [1.163, 0.682, 21.918], [3.964, 7.748, 14.018], [8.099, 7.787, 19.147], [8.722, 8.871, 13.407], [8.59, 2.322, 18.964], [10.27, 9.778, 21.324], [3.912, 7.718, 21.374], [1.165, 9.602, 19.752], [0.945, 10.313, 15.839], [6.196, 10.485, 23.664], [0.429, 3.025, 16.272], [6.23, 9.377, 19.74], [8.788, 5.687, 18.993], [3.34, 3.582, 18.34], [1.693, 7.883, 18.448], [6.762, 5.888, 16.201], [1.299, 2.322, 19.981], [7.945, 4.242, 22.771], [1.231, 6.626, 17.026], [6.476, 0.867, 21.359], [7.072, 0.507, 17.514], [5.116, 9.663, 16.145], [6.706, 2.681, 23.254], [9.337, 5.974, 22.784], [3.862, 0.869, 21.41], [4.064, 5.956, 23.295], [5.045, 9.151, 18.101], [2.738, 1.064, 23.057], [1.942, 9.593, 17.352], [1.391, 6.188, 19.782], [7.295, 8.349, 13.717], [9.101, 2.375, 16.003], [6.321, 1.924, 11.683], [10.05, 6.032, 17.502], [9.534, 10.046, 16.236], [6.671, 7.091, 14.406], [1.771, 0.783, 12.128], [8.747, 5.851, 16.264], [4.887, 4.704, 16.136], [5.309, 0.436, 14.978], [1.187, 1.485, 17.316], [0.558, 5.25, 13.63], [9.336, 4.758, 13.79], [3.076, 2.835, 13.52], [1.35, 1.545, 14.843], [6.71, 4.461, 17.766], [8.159, 2.853, 12.574], [8.343, 10.468, 13.349], [5.273, 6.936, 13.063], [3.922, 10.453, 13.933], [8.259, 0.762, 16.13]]}, "structure_after_r2SCAN": {"cell_angstrom": [10.5, 10.5, 29.0], "elements": "O O O Si O O O Si Si Si O O O O Si O O O O O O O O O O Si Si O O O Si Si O Si O O Si O O O Si Si Si O Si O O Si O O O O O O O O Si O Si O O Si Si O Si O Si Si O Si O O O Hf O O Hf O O Hf O O O Hf O O Hf Hf Hf O O Hf Hf O O O Hf Hf O O O O O O O Hf O Hf Hf Hf O O O O O O O Hf O O Hf O O Hf O Hf O O O Hf Hf O Hf O O O O O O O O Hf Hf O O Be O Ti Ti O O O O O Ti O Ti O O O O O Be Ti O Ti", "tags": "1001110110101101100000101001101011100010000010100111001000101100001101112212211111121222211122112122221221111212122211112211211111112121122221211111111111111111111111", "positions_angstrom": [[7.706, 0.412, 11.915], [8.244, 7.063, 5.336], [1.873, 1.411, 7.155], [2.265, 4.596, 10.856], [9.72, 0.784, 13.437], [2.37, 6.094, 10.25], [1.326, 9.439, 7.424], [7.434, 6.394, 11.011], [10.304, 2.928, 9.705], [7.905, 9.722, 8.632], [5.381, 0.499, 11.201], [9.821, 8.393, 6.614], [5.988, 7.045, 11.319], [1.887, 4.939, 12.368], [4.308, 3.884, 6.545], [2.901, 8.89, 12.07], [5.985, 2.974, 10.132], [9.495, 9.501, 8.961], [7.973, 9.884, 5.421], [5.726, 4.216, 5.821], [7.394, 2.097, 5.688], [3.8, 10.243, 7.65], [5.178, 1.974, 15.846], [7.485, 3.846, 7.738], [7.453, 5.956, 9.466], [7.238, 3.66, 6.125], [0.405, 1.994, 6.905], [1.233, 3.59, 10.089], [8.777, 7.275, 11.383], [1.698, 5.361, 7.891], [3.193, 9.044, 13.655], [2.68, 9.256, 8.272], [3.711, 3.921, 10.709], [1.787, 9.809, 11.349], [9.884, 1.835, 10.823], [7.784, 0.582, 7.751], [1.443, 4.853, 6.361], [3.001, 4.612, 5.85], [4.78, 5.274, 13.241], [8.394, 4.509, 5.346], [8.338, 4.94, 8.596], [3.43, 1.327, 7.545], [1.965, 6.646, 8.83], [0.536, 7.417, 8.888], [6.523, 9.873, 11.423], [4.382, 4.26, 8.148], [9.27, 4.172, 9.667], [0.031, 8.687, 8.017], [7.431, 8.528, 7.593], [2.227, 9.786, 9.783], [1.802, 9.148, 14.453], [6.279, 8.981, 12.772], [0.649, 3.451, 6.268], [0.347, 5.81, 5.558], [7.018, 9.417, 9.947], [4.195, 2.248, 6.458], [9.213, 5.822, 5.873], [9.158, 5.789, 7.5], [8.02, 4.309, 13.234], [9.852, 1.128, 6.024], [1.184, 4.541, 15.181], [1.904, 1.943, 13.282], [8.248, 0.815, 6.197], [3.086, 7.684, 8.212], [8.273, 8.459, 6.178], [10.147, 2.132, 8.3], [9.85, 8.078, 12.36], [4.524, 3.278, 9.473], [3.798, 1.894, 9.017], [9.749, 2.011, 12.432], [0.295, 9.154, 11.569], [7.388, 5.104, 11.998], [9.498, 0.916, 21.316], [5.574, 9.753, 22.017], [0.716, 4.158, 17.92], [4.3, 2.61, 23.214], [5.773, 6.073, 21.704], [9.805, 7.688, 20.886], [6.289, 2.532, 19.444], [8.041, 3.923, 19.383], [7.056, 4.297, 14.53], [7.392, 0.268, 14.583], [5.792, 2.278, 13.198], [3.194, 7.636, 22.961], [0.3, 7.098, 13.217], [1.406, 4.286, 21.521], [5.667, 2.54, 21.674], [8.127, 0.873, 22.852], [0.736, 6.282, 21.504], [10.21, 7.702, 18.128], [4.29, 0.324, 18.439], [2.39, 0.6, 18.811], [2.953, 4.289, 22.824], [3.754, 9.591, 23.409], [9.317, 3.788, 21.066], [7.417, 6.78, 20.628], [0.335, 2.484, 21.781], [7.788, 0.66, 19.384], [6.373, 8.022, 22.506], [7.222, 5.861, 23.202], [4.16, 4.193, 21.179], [6.688, 4.259, 21.297], [0.573, 2.86, 12.887], [9.088, 9.394, 22.815], [1.499, 8.231, 22.051], [5.389, 3.074, 17.55], [9.089, 9.664, 19.562], [2.15, 4.099, 19.36], [4.861, 3.657, 14.326], [8.348, 7.495, 22.376], [3.967, 7.803, 18.395], [9.496, 2.543, 23.334], [6.979, 7.445, 17.56], [1.822, 2.619, 23.386], [1.924, 6.044, 23.265], [1.478, 0.627, 21.846], [4.047, 7.742, 14.031], [8.412, 7.715, 19.067], [8.799, 8.864, 13.376], [8.892, 2.268, 18.915], [10.585, 9.723, 21.253], [4.227, 7.663, 21.303], [1.459, 9.552, 19.69], [1.09, 10.296, 15.836], [6.511, 10.43, 23.592], [0.606, 2.977, 16.236], [6.479, 9.361, 19.684], [9.098, 5.629, 18.917], [3.634, 3.442, 18.304], [1.986, 7.831, 18.375], [7.02, 5.816, 16.16], [1.587, 2.27, 19.922], [8.26, 4.187, 22.7], [1.542, 6.572, 16.956], [6.791, 0.812, 21.288], [7.268, 0.557, 17.454], [5.379, 9.559, 16.056], [7.021, 2.626, 23.182], [9.652, 5.919, 22.712], [4.177, 0.814, 21.338], [4.378, 5.901, 23.223], [5.334, 9.099, 18.025], [3.053, 1.009, 22.985], [2.161, 9.545, 17.286], [1.718, 6.139, 19.72], [7.379, 8.352, 13.717], [9.262, 2.406, 15.962], [6.445, 1.951, 11.607], [10.355, 5.97, 17.411], [9.676, 10.044, 16.217], [6.802, 7.071, 14.393], [1.891, 0.775, 12.123], [9.008, 5.8, 16.198], [5.113, 4.613, 16.151], [5.473, 0.358, 14.912], [1.387, 1.431, 17.282], [0.681, 5.338, 13.626], [9.455, 4.872, 13.571], [3.202, 2.825, 13.551], [1.479, 1.522, 14.827], [7.008, 4.363, 17.692], [8.298, 2.827, 12.557], [8.448, 10.461, 13.302], [5.366, 6.924, 13.091], [4.01, 10.439, 13.932], [8.432, 0.785, 16.045]]}, "run_times": ["melt and quench of 2 cells with the learned potential PET-MAD, 64 runs (166 atoms): 2,324 to 5,666 s each on 4 vCPUs (AMD EPYC, Intel Xeon).", "r²SCAN relaxation, 128 runs (166 atoms): 115 to 806 s each on 16 vCPUs (AMD EPYC, Intel Xeon).", "HSE06 single point, 4 runs (166 atoms): 637 to 804 s each on 16 vCPUs (AMD EPYC, Intel Xeon)."]}